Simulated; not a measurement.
{"material": "amorphous Mg₀.₇La₀.₃O₁.₁₅ on 4H-SiC", "family": "amorphous insulators on GaN and silicon carbide", "design": {"channel": "4H-SiC", "host": "Mg", "guest": "La", "share": 0.3, "nitrogen": 0}, "what": "one periodic stack of amorphous Mg₀.₇La₀.₃O₁.₁₅ and 4H-SiC(0001), with two interfaces", "formula": "La14Mg33C120H24O66Si120", "method": "Quenched from the melt with the learned potential PET-MAD, and partly relaxed in r²SCAN with the channel's inner planes held. The barriers use this stack's line-up, HSE06 edges for the channel, and dielectric-dependent PBE0 edges for the vibrating glass. The channel is two mirrored halves, whose backs are capped with hydrogen and face each other across a gap.", "check_against_measurements": {"summary": "Barriers for holes were compared with 18 photoemission values from three groups, mostly of simple oxides on GaN. A change of insulator within one group's values was 0.63 eV off, against 1.03 eV for predicting no change, but among the metal oxides alone it was hardly better than predicting no change. Barriers for electrons failed the same check (1.6 eV off, no better than no change), and oxynitrides, the interface's own dipole and the other properties are unchecked.", "properties": {"barrier for holes": {"bar": "missed, with an error in a change of 0.63 eV, where 0.5 was allowed and predicting no change gives 1.03", "least_change_taken_as_resolved": "0.65 eV"}}, "failed": {"barrier for electrons": "an error in a change of 1.63 eV, against a bar of 0.50 and 1.60 for predicting no change"}}, "known_limit": "Against 12 measured cases on GaN and SiC, ten of this method's conduction edges were within about 0.8 eV, as often high as low. MgO's was about 3 eV too low, and that of an oxide of Al and Ti 1.5 eV too high. So a change in the barrier for electrons between insulators was no better than predicting none.", "caveats": ["By our own rule, a cell is partly crystallised if its cations' strongest Bragg peak is over half a perfect crystal's. Glassy ones have 0.15 to 0.4 of it, and some lie between.", "The hybrid's gaps of these glasses can miss those of real films by about 2 eV either way. Silica's is 9.9 eV against a measured 8.9 (Afanas'ev and Stesmans, 2000), and MgO's barriers on GaN are 2.3 eV for holes and 0.1 for electrons, against a measured 1.2 and 2.8 (Supardan and colleagues, 2019)."], "why_null": "On GaN, this method put the conduction edge about 3 eV too low for MgO, and 1.5 eV too high for an oxide of Al and Ti, so it gives no barrier for electrons for insulators like those.", "quench_ps": 13.8, "partly_crystallised": false, "strongest_bragg_peak_of_the_cations": 0.312, "barriers_ev": {"electrons": null, "holes": 2.453}, "r2scan_gap_at_one_k_point_ev": 2.568, "largest_force_left_ev_angstrom": 0.199, "structure_from_learned_potential": {"lattice_angstrom": [[9.228, 5.328, 0.0], [-9.228, 5.328, 0.0], [0.0, 0.0, 44.962]], "sites_fractional": [["Si", 0.0018, 0.4971, 0.6077], ["Si", 0.169, 0.8342, 0.6094], ["Si", 0.0028, 0.0024, 0.6086], ["Si", 0.1694, 0.334, 0.6101], ["Si", 0.3398, 0.6685, 0.6106], ["Si", 0.3351, 0.1688, 0.609], ["Si", 0.5062, 0.5012, 0.6117], ["Si", 0.6724, 0.835, 0.6109], ["Si", 0.5014, 0.0007, 0.609], ["Si", 0.6674, 0.3359, 0.6086], ["Si", 0.838, 0.6677, 0.6095], ["Si", 0.8384, 0.1676, 0.6098], ["C", 0.1706, 0.6671, 0.5962], ["C", 0.3348, 0.0003, 0.5954], ["C", 0.1687, 0.1685, 0.5952], ["C", 0.3383, 0.5011, 0.5968], ["C", 0.5047, 0.8344, 0.5963], ["C", 0.5017, 0.3351, 0.5954], ["C", 0.6707, 0.6682, 0.5965], ["C", 0.8351, 0.0009, 0.5956], ["C", 0.6702, 0.1683, 0.5961], ["C", 0.836, 0.501, 0.5952], ["C", 0.0027, 0.8342, 0.5954], ["C", 0.0025, 0.332, 0.595], ["Si", 0.1677, 0.6669, 0.5536], ["Si", 0.3333, 0.9999, 0.5534], ["Si", 0.167, 0.1672, 0.5534], ["Si", 0.3344, 0.5002, 0.5542], ["Si", 0.5008, 0.8331, 0.5538], ["Si", 0.5, 0.334, 0.5535], ["Si", 0.667, 0.667, 0.554], ["Si", 0.8332, 0.0, 0.5535], ["Si", 0.6673, 0.1669, 0.5536], ["Si", 0.8335, 0.5003, 0.5532], ["Si", 0.0003, 0.8333, 0.5534], ["Si", 0.0002, 0.3326, 0.5532], ["C", 0.1667, 0.5, 0.5396], ["C", 0.3333, 0.8333, 0.5396], ["C", 0.1667, 1.0, 0.5396], ["C", 0.3333, 0.3333, 0.5396], ["C", 0.5, 0.6667, 0.5396], ["C", 0.5, 0.1667, 0.5396], ["C", 0.6667, 0.5, 0.5396], ["C", 0.8333, 0.8333, 0.5396], ["C", 0.6667, 1.0, 0.5396], ["C", 0.8333, 0.3333, 0.5396], ["C", 0.0, 0.6667, 0.5396], ["C", 0.0, 0.1667, 0.5396], ["Si", 0.1667, 0.5, 0.4975], ["Si", 0.3333, 0.8333, 0.4975], ["Si", 0.1667, 1.0, 0.4975], ["Si", 0.3333, 0.3333, 0.4975], ["Si", 0.5, 0.6667, 0.4975], ["Si", 0.5, 0.1667, 0.4975], ["Si", 0.6667, 0.5, 0.4975], ["Si", 0.8333, 0.8333, 0.4975], ["Si", 0.6667, 1.0, 0.4975], ["Si", 0.8333, 0.3333, 0.4975], ["Si", 0.0, 0.6667, 0.4975], ["Si", 0.0, 0.1667, 0.4975], ["C", 0.1667, 0.6667, 0.4835], ["C", 0.3333, 0.0, 0.4835], ["C", 0.1667, 0.1667, 0.4835], ["C", 0.3333, 0.5, 0.4835], ["C", 0.5, 0.8333, 0.4835], ["C", 0.5, 0.3333, 0.4835], ["C", 0.6667, 0.6667, 0.4835], ["C", 0.8333, 0.0, 0.4835], ["C", 0.6667, 0.1667, 0.4835], ["C", 0.8333, 0.5, 0.4835], ["C", 0.0, 0.8333, 0.4835], ["C", 0.0, 0.3333, 0.4835], ["Si", 0.1667, 0.6667, 0.4415], ["Si", 0.3333, 0.0, 0.4415], ["Si", 0.1667, 0.1667, 0.4415], ["Si", 0.3333, 0.5, 0.4415], ["Si", 0.5, 0.8333, 0.4415], ["Si", 0.5, 0.3333, 0.4415], ["Si", 0.6667, 0.6667, 0.4415], ["Si", 0.8333, 0.0, 0.4415], ["Si", 0.6667, 0.1667, 0.4415], ["Si", 0.8333, 0.5, 0.4415], ["Si", 0.0, 0.8333, 0.4415], ["Si", 0.0, 0.3333, 0.4415], ["C", 1.0, 0.5, 0.4276], ["C", 0.1667, 0.8333, 0.4276], ["C", 0.0, 0.0, 0.4276], ["C", 0.1667, 0.3333, 0.4276], ["C", 0.3333, 0.6667, 0.4276], ["C", 0.3333, 0.1667, 0.4276], ["C", 0.5, 0.5, 0.4276], ["C", 0.6667, 0.8333, 0.4276], ["C", 0.5, 1.0, 0.4276], ["C", 0.6667, 0.3333, 0.4276], ["C", 0.8333, 0.6667, 0.4276], ["C", 0.8333, 0.1667, 0.4276], ["Si", 1.0, 0.5, 0.3855], ["Si", 0.1667, 0.8333, 0.3855], ["Si", 0.0, 0.0, 0.3855], ["Si", 0.1667, 0.3333, 0.3855], ["Si", 0.3333, 0.6667, 0.3855], ["Si", 0.3333, 0.1667, 0.3855], ["Si", 0.5, 0.5, 0.3855], ["Si", 0.6667, 0.8333, 0.3855], ["Si", 0.5, 1.0, 0.3855], ["Si", 0.6667, 0.3333, 0.3855], ["Si", 0.8333, 0.6667, 0.3855], ["Si", 0.8333, 0.1667, 0.3855], ["C", 0.1667, 0.6667, 0.3715], ["C", 0.3333, 0.0, 0.3715], ["C", 0.1667, 0.1667, 0.3715], ["C", 0.3333, 0.5, 0.3715], ["C", 0.5, 0.8333, 0.3715], ["C", 0.5, 0.3333, 0.3715], ["C", 0.6667, 0.6667, 0.3715], ["C", 0.8333, 0.0, 0.3715], ["C", 0.6667, 0.1667, 0.3715], ["C", 0.8333, 0.5, 0.3715], ["C", 0.0, 0.8333, 0.3715], ["C", 0.0, 0.3333, 0.3715], ["H", 0.1667, 0.6667, 0.3477], ["H", 0.3333, 0.0, 0.3477], ["H", 0.1667, 0.1667, 0.3477], ["H", 0.3333, 0.5, 0.3477], ["H", 0.5, 0.8333, 0.3477], ["H", 0.5, 0.3333, 0.3477], ["H", 0.6667, 0.6667, 0.3477], ["H", 0.8333, 0.0, 0.3477], ["H", 0.6667, 0.1667, 0.3477], ["H", 0.8333, 0.5, 0.3477], ["H", 0.0, 0.8333, 0.3477], ["H", 0.0, 0.3333, 0.3477], ["Si", 0.9974, 0.5017, 0.0004], ["Si", 0.1637, 0.8316, 0.001], ["Si", 0.9943, 0.0041, 0.0023], ["Si", 0.165, 0.3374, 0.9993], ["Si", 0.3312, 0.6696, 0.9997], ["Si", 0.3283, 0.1668, 0.9998], ["Si", 0.497, 0.5027, 0.9974], ["Si", 0.6624, 0.8351, 0.0006], ["Si", 0.4968, 0.0047, 0.9999], ["Si", 0.6584, 0.3338, 0.9989], ["Si", 0.828, 0.6707, 0.9996], ["Si", 0.8289, 0.1709, 1.0], ["C", 0.1638, 0.6662, 0.0144], ["C", 0.3293, 0.0008, 0.0143], ["C", 0.1638, 0.1699, 0.0139], ["C", 0.3315, 0.5024, 0.0131], ["C", 0.4965, 0.8364, 0.0137], ["C", 0.4947, 0.3347, 0.0131], ["C", 0.6625, 0.6678, 0.0138], ["C", 0.8284, 0.0034, 0.0145], ["C", 0.6636, 0.1705, 0.0139], ["C", 0.8287, 0.5018, 0.0126], ["C", 0.9966, 0.8357, 0.0141], ["C", 0.9978, 0.3354, 0.014], ["Si", 0.1664, 0.6664, 0.0562], ["Si", 0.3329, 0.0003, 0.0561], ["Si", 0.1667, 0.1677, 0.0561], ["Si", 0.3333, 0.5004, 0.0555], ["Si", 0.4992, 0.8337, 0.0559], ["Si", 0.4992, 0.3338, 0.0555], ["Si", 0.6657, 0.6664, 0.0558], ["Si", 0.8323, 0.0007, 0.0564], ["Si", 0.6662, 0.1675, 0.0559], ["Si", 0.8321, 0.5001, 0.0555], ["Si", 0.9993, 0.8335, 0.0562], ["Si", 0.9999, 0.3338, 0.056], ["C", 0.1667, 0.5, 0.0699], ["C", 0.3333, 0.8333, 0.0699], ["C", 0.1667, 1.0, 0.0699], ["C", 0.3333, 0.3333, 0.0699], ["C", 0.5, 0.6667, 0.0699], ["C", 0.5, 0.1667, 0.0699], ["C", 0.6667, 0.5, 0.0699], ["C", 0.8333, 0.8333, 0.0699], ["C", 0.6667, 1.0, 0.0699], ["C", 0.8333, 0.3333, 0.0699], ["C", 0.0, 0.6667, 0.0699], ["C", 0.0, 0.1667, 0.0699], ["Si", 0.1667, 0.5, 0.112], ["Si", 0.3333, 0.8333, 0.112], ["Si", 0.1667, 1.0, 0.112], ["Si", 0.3333, 0.3333, 0.112], ["Si", 0.5, 0.6667, 0.112], ["Si", 0.5, 0.1667, 0.112], ["Si", 0.6667, 0.5, 0.112], ["Si", 0.8333, 0.8333, 0.112], ["Si", 0.6667, 1.0, 0.112], ["Si", 0.8333, 0.3333, 0.112], ["Si", 0.0, 0.6667, 0.112], ["Si", 0.0, 0.1667, 0.112], ["C", 0.1667, 0.6667, 0.126], ["C", 0.3333, 0.0, 0.126], ["C", 0.1667, 0.1667, 0.126], ["C", 0.3333, 0.5, 0.126], ["C", 0.5, 0.8333, 0.126], ["C", 0.5, 0.3333, 0.126], ["C", 0.6667, 0.6667, 0.126], ["C", 0.8333, 0.0, 0.126], ["C", 0.6667, 0.1667, 0.126], ["C", 0.8333, 0.5, 0.126], ["C", 0.0, 0.8333, 0.126], ["C", 0.0, 0.3333, 0.126], ["Si", 0.1667, 0.6667, 0.168], ["Si", 0.3333, 0.0, 0.168], ["Si", 0.1667, 0.1667, 0.168], ["Si", 0.3333, 0.5, 0.168], ["Si", 0.5, 0.8333, 0.168], ["Si", 0.5, 0.3333, 0.168], ["Si", 0.6667, 0.6667, 0.168], ["Si", 0.8333, 0.0, 0.168], ["Si", 0.6667, 0.1667, 0.168], ["Si", 0.8333, 0.5, 0.168], ["Si", 0.0, 0.8333, 0.168], ["Si", 0.0, 0.3333, 0.168], ["C", 1.0, 0.5, 0.1819], ["C", 0.1667, 0.8333, 0.1819], ["C", 0.0, 0.0, 0.1819], ["C", 0.1667, 0.3333, 0.1819], ["C", 0.3333, 0.6667, 0.1819], ["C", 0.3333, 0.1667, 0.1819], ["C", 0.5, 0.5, 0.1819], ["C", 0.6667, 0.8333, 0.1819], ["C", 0.5, 1.0, 0.1819], ["C", 0.6667, 0.3333, 0.1819], ["C", 0.8333, 0.6667, 0.1819], ["C", 0.8333, 0.1667, 0.1819], ["Si", 1.0, 0.5, 0.224], ["Si", 0.1667, 0.8333, 0.224], ["Si", 0.0, 0.0, 0.224], ["Si", 0.1667, 0.3333, 0.224], ["Si", 0.3333, 0.6667, 0.224], ["Si", 0.3333, 0.1667, 0.224], ["Si", 0.5, 0.5, 0.224], ["Si", 0.6667, 0.8333, 0.224], ["Si", 0.5, 1.0, 0.224], ["Si", 0.6667, 0.3333, 0.224], ["Si", 0.8333, 0.6667, 0.224], ["Si", 0.8333, 0.1667, 0.224], ["C", 0.1667, 0.6667, 0.238], ["C", 0.3333, 0.0, 0.238], ["C", 0.1667, 0.1667, 0.238], ["C", 0.3333, 0.5, 0.238], ["C", 0.5, 0.8333, 0.238], ["C", 0.5, 0.3333, 0.238], ["C", 0.6667, 0.6667, 0.238], ["C", 0.8333, 0.0, 0.238], ["C", 0.6667, 0.1667, 0.238], ["C", 0.8333, 0.5, 0.238], ["C", 0.0, 0.8333, 0.238], ["C", 0.0, 0.3333, 0.238], ["H", 0.1667, 0.6667, 0.2618], ["H", 0.3333, 0.0, 0.2618], ["H", 0.1667, 0.1667, 0.2618], ["H", 0.3333, 0.5, 0.2618], ["H", 0.5, 0.8333, 0.2618], ["H", 0.5, 0.3333, 0.2618], ["H", 0.6667, 0.6667, 0.2618], ["H", 0.8333, 0.0, 0.2618], ["H", 0.6667, 0.1667, 0.2618], ["H", 0.8333, 0.5, 0.2618], ["H", 0.0, 0.8333, 0.2618], ["H", 0.0, 0.3333, 0.2618], ["O", 0.1419, 0.3995, 0.7722], ["Mg", 0.2726, 0.4146, 0.7405], ["Mg", 0.1698, 0.5101, 0.943], ["O", 0.5488, 0.346, 0.7064], ["Mg", 0.9893, 0.6768, 0.9409], ["O", 0.8304, 0.6834, 0.9627], ["Mg", 0.3694, 0.198, 0.7243], ["La", 0.9388, 0.4051, 0.8056], ["O", 0.6852, 0.8439, 0.6479], ["O", 0.3444, 0.6693, 0.6474], ["O", 0.1574, 0.6594, 0.6918], ["O", 0.6839, 0.578, 0.8656], ["La", 0.0458, 0.5495, 0.7338], ["Mg", 0.8178, 0.3265, 0.6665], ["Mg", 0.6958, 0.0681, 0.8114], ["O", 0.2197, 0.6473, 0.8074], ["O", 0.7597, 0.2333, 0.9013], ["Mg", 0.8011, 0.0856, 0.8883], ["O", 0.156, 0.3524, 0.8403], ["O", 0.9967, 0.4857, 0.6444], ["O", 0.5024, 0.5062, 0.9616], ["O", 0.8347, 0.1827, 0.9633], ["Mg", 0.184, 0.9867, 0.8333], ["Mg", 0.4709, 0.1575, 0.9388], ["O", 0.6566, 0.0142, 0.8548], ["Mg", 0.0024, 0.6476, 0.6668], ["O", 0.1816, 0.4256, 0.7045], ["La", 0.2392, 0.3258, 0.8856], ["O", 0.6671, 0.3426, 0.6452], ["O", 0.7223, 0.6712, 0.7002], ["O", 0.8717, 0.145, 0.7301], ["La", 0.5529, 0.1644, 0.8683], ["O", 0.3794, 0.0324, 0.8212], ["O", 0.7885, 0.6567, 0.8075], ["O", 0.6914, 0.2505, 0.8189], ["Mg", 0.4998, 0.1962, 0.6704], ["O", 0.1849, 0.0939, 0.8689], ["O", 0.9997, 0.5042, 0.9633], ["O", 0.7591, 0.8928, 0.9053], ["Mg", 0.1467, 0.986, 0.9492], ["La", 0.4957, 0.6272, 0.6888], ["O", 0.482, 0.2869, 0.9041], ["O", 0.9906, 0.0106, 0.9649], ["O", 0.0297, 0.871, 0.9159], ["O", 0.1952, 0.196, 0.742], ["O", 0.8452, 0.8631, 0.7577], ["La", 0.6396, 0.51, 0.9206], ["La", 0.6968, 0.5877, 0.7503], ["O", 0.4467, 0.3491, 0.8022], ["Mg", 0.8859, 0.6527, 0.8481], ["O", 0.8246, 0.4384, 0.7611], ["La", 0.3607, 0.8645, 0.6868], ["Mg", 0.2825, 0.1887, 0.781], ["Mg", 0.171, 0.5089, 0.6661], ["O", 0.3279, 0.6719, 0.9631], ["O", 0.1224, 0.4739, 0.9009], ["Mg", 0.9243, 0.4225, 0.8886], ["Mg", 0.8293, 0.8506, 0.9425], ["O", 0.4198, 0.6899, 0.8899], ["Mg", 0.6902, 0.4968, 0.6761], ["La", 0.675, 0.2173, 0.7361], ["O", 0.1545, 0.8231, 0.9647], ["Mg", 0.0292, 0.1423, 0.8288], ["O", 0.3263, 0.049, 0.696], ["La", 0.2209, 0.6563, 0.8591], ["La", 0.0338, 0.1802, 0.6882], ["O", 0.5954, 0.9785, 0.7724], ["Mg", 0.1709, 0.0018, 0.6662], ["Mg", 0.2816, 0.4911, 0.807], ["O", 0.1615, 0.3378, 0.6463], ["O", 0.859, 0.5166, 0.9159], ["Mg", 0.8466, 0.8269, 0.6703], ["O", 0.4657, 0.6117, 0.8262], ["O", 0.3322, 0.1658, 0.645], ["O", 0.8473, 0.6673, 0.6466], ["O", 0.3169, 0.1534, 0.9632], ["O", 0.1626, 0.8324, 0.6464], ["O", 0.0031, 0.0026, 0.645], ["Mg", 0.5194, 0.2163, 0.7998], ["O", 0.4969, 0.0154, 0.9637], ["O", 0.0056, 0.1586, 0.9015], ["Mg", 0.9712, 0.9671, 0.8851], ["O", 0.5016, 0.001, 0.6455], ["O", 0.9549, 0.5093, 0.8503], ["O", 0.659, 0.1632, 0.6893], ["O", 0.5837, 0.8734, 0.7049], ["Mg", 0.0088, 0.1848, 0.7635], ["Mg", 0.8913, 0.8694, 0.8009], ["O", 0.6479, 0.3265, 0.9619], ["O", 0.8986, 0.1595, 0.8004], ["Mg", 0.0384, 0.9121, 0.7385], ["O", 0.1066, 0.8046, 0.856], ["O", 0.4278, 0.1385, 0.761], ["O", 0.6671, 0.8396, 0.9645], ["O", 0.1307, 0.7955, 0.7497], ["O", 0.1033, 0.0449, 0.7999], ["O", 0.8651, 0.4847, 0.6961], ["Mg", 0.8143, 0.3373, 0.942], ["La", 0.6274, 0.773, 0.8588], ["O", 0.1575, 0.3385, 0.9624], ["Mg", 0.588, 0.5211, 0.8238], ["Mg", 0.6699, 0.0066, 0.6681], ["Mg", 0.2007, 0.9343, 0.8901], ["O", 0.8932, 0.9384, 0.8439], ["O", 0.0154, 0.9514, 0.6977], ["Mg", 0.9918, 0.1749, 0.9443], ["Mg", 0.7136, 0.9369, 0.7416], ["La", 0.5007, 0.8477, 0.9299], ["O", 0.3924, 0.9868, 0.9041], ["La", 0.3396, 0.8736, 0.7811], ["O", 0.4753, 0.5561, 0.7403], ["O", 0.843, 0.1687, 0.6472], ["O", 0.5252, 0.5064, 0.6479]]}, "structure_after_r2scan": {"lattice_angstrom": [[9.228, 5.328, 0.0], [-9.228, 5.328, 0.0], [0.0, 0.0, 44.962]], "sites_fractional": [["Si", 0.0008, 0.4959, 0.6078], ["Si", 0.1688, 0.8327, 0.6094], ["Si", 0.0029, 0.0016, 0.6086], ["Si", 0.1691, 0.3324, 0.6099], ["Si", 0.3391, 0.667, 0.6105], ["Si", 0.3352, 0.1681, 0.6091], ["Si", 0.506, 0.5003, 0.6111], ["Si", 0.672, 0.8342, 0.6108], ["Si", 0.5011, 1.0, 0.6093], ["Si", 0.6673, 0.3343, 0.6085], ["Si", 0.8378, 0.6667, 0.6091], ["Si", 0.8385, 0.167, 0.61], ["C", 0.1699, 0.6658, 0.5962], ["C", 0.3348, 0.9995, 0.5955], ["C", 0.1688, 0.1674, 0.5952], ["C", 0.3378, 0.5, 0.5967], ["C", 0.5042, 0.8337, 0.5964], ["C", 0.5018, 0.334, 0.5953], ["C", 0.6707, 0.6678, 0.5963], ["C", 0.8353, 0.0003, 0.5958], ["C", 0.67, 0.1672, 0.5962], ["C", 0.8355, 0.4998, 0.5951], ["C", 0.0029, 0.8337, 0.5953], ["C", 0.0024, 0.3314, 0.595], ["Si", 0.1675, 0.6666, 0.5537], ["Si", 0.3333, 0.9997, 0.5536], ["Si", 0.167, 0.167, 0.5535], ["Si", 0.3343, 0.4999, 0.5542], ["Si", 0.5008, 0.833, 0.554], ["Si", 0.5, 0.3336, 0.5535], ["Si", 0.6671, 0.667, 0.554], ["Si", 0.8333, 0.0, 0.5537], ["Si", 0.6673, 0.1666, 0.5538], ["Si", 0.8334, 0.5, 0.5532], ["Si", 0.0004, 0.8334, 0.5534], ["Si", 0.0001, 0.3324, 0.5533], ["C", 0.1667, 0.5, 0.5396], ["C", 0.3333, 0.8333, 0.5396], ["C", 0.1667, 1.0, 0.5396], ["C", 0.3333, 0.3333, 0.5396], ["C", 0.5, 0.6667, 0.5396], ["C", 0.5, 0.1667, 0.5396], ["C", 0.6667, 0.5, 0.5396], ["C", 0.8333, 0.8333, 0.5396], ["C", 0.6667, 1.0, 0.5396], ["C", 0.8333, 0.3333, 0.5396], ["C", 0.0, 0.6667, 0.5396], ["C", 0.0, 0.1667, 0.5396], ["Si", 0.1667, 0.5, 0.4975], ["Si", 0.3333, 0.8333, 0.4975], ["Si", 0.1667, 1.0, 0.4975], ["Si", 0.3333, 0.3333, 0.4975], ["Si", 0.5, 0.6667, 0.4975], ["Si", 0.5, 0.1667, 0.4975], ["Si", 0.6667, 0.5, 0.4975], ["Si", 0.8333, 0.8333, 0.4975], ["Si", 0.6667, 1.0, 0.4975], ["Si", 0.8333, 0.3333, 0.4975], ["Si", 0.0, 0.6667, 0.4975], ["Si", 0.0, 0.1667, 0.4975], ["C", 0.1667, 0.6667, 0.4835], ["C", 0.3333, 0.0, 0.4835], ["C", 0.1667, 0.1667, 0.4835], ["C", 0.3333, 0.5, 0.4835], ["C", 0.5, 0.8333, 0.4835], ["C", 0.5, 0.3333, 0.4835], ["C", 0.6667, 0.6667, 0.4835], ["C", 0.8333, 0.0, 0.4835], ["C", 0.6667, 0.1667, 0.4835], ["C", 0.8333, 0.5, 0.4835], ["C", 0.0, 0.8333, 0.4835], ["C", 0.0, 0.3333, 0.4835], ["Si", 0.1667, 0.6667, 0.4415], ["Si", 0.3333, 0.0, 0.4415], ["Si", 0.1667, 0.1667, 0.4415], ["Si", 0.3333, 0.5, 0.4415], ["Si", 0.5, 0.8333, 0.4415], ["Si", 0.5, 0.3333, 0.4415], ["Si", 0.6667, 0.6667, 0.4415], ["Si", 0.8333, 0.0, 0.4415], ["Si", 0.6667, 0.1667, 0.4415], ["Si", 0.8333, 0.5, 0.4415], ["Si", 0.0, 0.8333, 0.4415], ["Si", 0.0, 0.3333, 0.4415], ["C", 1.0, 0.5, 0.4276], ["C", 0.1667, 0.8333, 0.4276], ["C", 0.0, 0.0, 0.4276], ["C", 0.1667, 0.3333, 0.4276], ["C", 0.3333, 0.6667, 0.4276], ["C", 0.3333, 0.1667, 0.4276], ["C", 0.5, 0.5, 0.4276], ["C", 0.6667, 0.8333, 0.4276], ["C", 0.5, 1.0, 0.4276], ["C", 0.6667, 0.3333, 0.4276], ["C", 0.8333, 0.6667, 0.4276], ["C", 0.8333, 0.1667, 0.4276], ["Si", 1.0, 0.5, 0.3855], ["Si", 0.1667, 0.8333, 0.3855], ["Si", 0.0, 0.0, 0.3855], ["Si", 0.1667, 0.3333, 0.3855], ["Si", 0.3333, 0.6667, 0.3855], ["Si", 0.3333, 0.1667, 0.3855], ["Si", 0.5, 0.5, 0.3855], ["Si", 0.6667, 0.8333, 0.3855], ["Si", 0.5, 1.0, 0.3855], ["Si", 0.6667, 0.3333, 0.3855], ["Si", 0.8333, 0.6667, 0.3855], ["Si", 0.8333, 0.1667, 0.3855], ["C", 0.1667, 0.6667, 0.3715], ["C", 0.3333, 0.0, 0.3715], ["C", 0.1667, 0.1667, 0.3715], ["C", 0.3333, 0.5, 0.3715], ["C", 0.5, 0.8333, 0.3715], ["C", 0.5, 0.3333, 0.3715], ["C", 0.6667, 0.6667, 0.3715], ["C", 0.8333, 0.0, 0.3715], ["C", 0.6667, 0.1667, 0.3715], ["C", 0.8333, 0.5, 0.3715], ["C", 0.0, 0.8333, 0.3715], ["C", 0.0, 0.3333, 0.3715], ["H", 0.1667, 0.6667, 0.3477], ["H", 0.3333, 0.0, 0.3477], ["H", 0.1667, 0.1667, 0.3477], ["H", 0.3333, 0.5, 0.3477], ["H", 0.5, 0.8333, 0.3477], ["H", 0.5, 0.3333, 0.3477], ["H", 0.6667, 0.6667, 0.3477], ["H", 0.8333, 0.0, 0.3477], ["H", 0.6667, 0.1667, 0.3477], ["H", 0.8333, 0.5, 0.3477], ["H", 0.0, 0.8333, 0.3477], ["H", 0.0, 0.3333, 0.3477], ["Si", 0.9978, 0.4991, 0.0007], ["Si", 0.1637, 0.8285, 0.0009], ["Si", 0.9946, 0.0007, 0.0021], ["Si", 0.165, 0.3336, 0.9996], ["Si", 0.3308, 0.6658, 0.0], ["Si", 0.3282, 0.1639, 0.0001], ["Si", 0.4978, 0.5002, 0.9973], ["Si", 0.6636, 0.8327, 0.0003], ["Si", 0.4969, 0.9995, 0.999], ["Si", 0.6602, 0.3318, 0.9997], ["Si", 0.828, 0.6674, 0.9996], ["Si", 0.8301, 0.168, 0.0], ["C", 0.1642, 0.6641, 0.0145], ["C", 0.3304, 0.9979, 0.0139], ["C", 0.1638, 0.1669, 0.014], ["C", 0.332, 0.4995, 0.0131], ["C", 0.4971, 0.8332, 0.0134], ["C", 0.4952, 0.3324, 0.0131], ["C", 0.6629, 0.6656, 0.0137], ["C", 0.8291, 0.0009, 0.0144], ["C", 0.6633, 0.1666, 0.0135], ["C", 0.8296, 0.4998, 0.013], ["C", 0.997, 0.8331, 0.014], ["C", 0.9982, 0.3331, 0.0142], ["Si", 0.1664, 0.666, 0.0562], ["Si", 0.3331, 0.9996, 0.0558], ["Si", 0.1665, 0.167, 0.0561], ["Si", 0.3334, 0.4998, 0.0554], ["Si", 0.4994, 0.8333, 0.0557], ["Si", 0.4991, 0.3333, 0.0555], ["Si", 0.6657, 0.666, 0.0556], ["Si", 0.8324, 0.0002, 0.0562], ["Si", 0.666, 0.1665, 0.0557], ["Si", 0.8324, 0.4998, 0.0556], ["Si", 0.9993, 0.8331, 0.0561], ["Si", 0.9999, 0.3334, 0.056], ["C", 0.1667, 0.5, 0.0699], ["C", 0.3333, 0.8333, 0.0699], ["C", 0.1667, 1.0, 0.0699], ["C", 0.3333, 0.3333, 0.0699], ["C", 0.5, 0.6667, 0.0699], ["C", 0.5, 0.1667, 0.0699], ["C", 0.6667, 0.5, 0.0699], ["C", 0.8333, 0.8333, 0.0699], ["C", 0.6667, 1.0, 0.0699], ["C", 0.8333, 0.3333, 0.0699], ["C", 0.0, 0.6667, 0.0699], ["C", 0.0, 0.1667, 0.0699], ["Si", 0.1667, 0.5, 0.112], ["Si", 0.3333, 0.8333, 0.112], ["Si", 0.1667, 1.0, 0.112], ["Si", 0.3333, 0.3333, 0.112], ["Si", 0.5, 0.6667, 0.112], ["Si", 0.5, 0.1667, 0.112], ["Si", 0.6667, 0.5, 0.112], ["Si", 0.8333, 0.8333, 0.112], ["Si", 0.6667, 1.0, 0.112], ["Si", 0.8333, 0.3333, 0.112], ["Si", 0.0, 0.6667, 0.112], ["Si", 0.0, 0.1667, 0.112], ["C", 0.1667, 0.6667, 0.126], ["C", 0.3333, 0.0, 0.126], ["C", 0.1667, 0.1667, 0.126], ["C", 0.3333, 0.5, 0.126], ["C", 0.5, 0.8333, 0.126], ["C", 0.5, 0.3333, 0.126], ["C", 0.6667, 0.6667, 0.126], ["C", 0.8333, 0.0, 0.126], ["C", 0.6667, 0.1667, 0.126], ["C", 0.8333, 0.5, 0.126], ["C", 0.0, 0.8333, 0.126], ["C", 0.0, 0.3333, 0.126], ["Si", 0.1667, 0.6667, 0.168], ["Si", 0.3333, 0.0, 0.168], ["Si", 0.1667, 0.1667, 0.168], ["Si", 0.3333, 0.5, 0.168], ["Si", 0.5, 0.8333, 0.168], ["Si", 0.5, 0.3333, 0.168], ["Si", 0.6667, 0.6667, 0.168], ["Si", 0.8333, 0.0, 0.168], ["Si", 0.6667, 0.1667, 0.168], ["Si", 0.8333, 0.5, 0.168], ["Si", 0.0, 0.8333, 0.168], ["Si", 0.0, 0.3333, 0.168], ["C", 1.0, 0.5, 0.1819], ["C", 0.1667, 0.8333, 0.1819], ["C", 0.0, 0.0, 0.1819], ["C", 0.1667, 0.3333, 0.1819], ["C", 0.3333, 0.6667, 0.1819], ["C", 0.3333, 0.1667, 0.1819], ["C", 0.5, 0.5, 0.1819], ["C", 0.6667, 0.8333, 0.1819], ["C", 0.5, 1.0, 0.1819], ["C", 0.6667, 0.3333, 0.1819], ["C", 0.8333, 0.6667, 0.1819], ["C", 0.8333, 0.1667, 0.1819], ["Si", 1.0, 0.5, 0.224], ["Si", 0.1667, 0.8333, 0.224], ["Si", 0.0, 0.0, 0.224], ["Si", 0.1667, 0.3333, 0.224], ["Si", 0.3333, 0.6667, 0.224], ["Si", 0.3333, 0.1667, 0.224], ["Si", 0.5, 0.5, 0.224], ["Si", 0.6667, 0.8333, 0.224], ["Si", 0.5, 1.0, 0.224], ["Si", 0.6667, 0.3333, 0.224], ["Si", 0.8333, 0.6667, 0.224], ["Si", 0.8333, 0.1667, 0.224], ["C", 0.1667, 0.6667, 0.238], ["C", 0.3333, 0.0, 0.238], ["C", 0.1667, 0.1667, 0.238], ["C", 0.3333, 0.5, 0.238], ["C", 0.5, 0.8333, 0.238], ["C", 0.5, 0.3333, 0.238], ["C", 0.6667, 0.6667, 0.238], ["C", 0.8333, 0.0, 0.238], ["C", 0.6667, 0.1667, 0.238], ["C", 0.8333, 0.5, 0.238], ["C", 0.0, 0.8333, 0.238], ["C", 0.0, 0.3333, 0.238], ["H", 0.1667, 0.6667, 0.2618], ["H", 0.3333, 0.0, 0.2618], ["H", 0.1667, 0.1667, 0.2618], ["H", 0.3333, 0.5, 0.2618], ["H", 0.5, 0.8333, 0.2618], ["H", 0.5, 0.3333, 0.2618], ["H", 0.6667, 0.6667, 0.2618], ["H", 0.8333, 0.0, 0.2618], ["H", 0.6667, 0.1667, 0.2618], ["H", 0.8333, 0.5, 0.2618], ["H", 0.0, 0.8333, 0.2618], ["H", 0.0, 0.3333, 0.2618], ["O", 0.1429, 0.404, 0.7711], ["Mg", 0.2754, 0.4106, 0.7404], ["Mg", 0.1674, 0.5003, 0.9438], ["O", 0.5452, 0.3524, 0.7059], ["Mg", 0.9862, 0.6674, 0.9413], ["O", 0.8293, 0.6759, 0.9627], ["Mg", 0.3769, 0.1933, 0.7249], ["La", 0.9379, 0.3951, 0.8067], ["O", 0.6842, 0.8428, 0.6479], ["O", 0.3428, 0.6656, 0.6473], ["O", 0.1583, 0.652, 0.6918], ["O", 0.6769, 0.5571, 0.8651], ["La", 0.0424, 0.536, 0.7335], ["Mg", 0.8181, 0.3282, 0.6675], ["Mg", 0.706, 0.0514, 0.8126], ["O", 0.2251, 0.6407, 0.8117], ["O", 0.7503, 0.2142, 0.9022], ["Mg", 0.7945, 0.0678, 0.8893], ["O", 0.1593, 0.3387, 0.8388], ["O", 0.9951, 0.4849, 0.6446], ["O", 0.5037, 0.5025, 0.9613], ["O", 0.8375, 0.179, 0.9635], ["Mg", 0.1797, 0.9668, 0.8321], ["Mg", 0.4828, 0.1616, 0.943], ["O", 0.6545, 0.9923, 0.8554], ["Mg", 0.0028, 0.6476, 0.6674], ["O", 0.1714, 0.4134, 0.7047], ["La", 0.2352, 0.3238, 0.8844], ["O", 0.6673, 0.34, 0.6452], ["O", 0.7194, 0.6709, 0.6987], ["O", 0.8754, 0.1205, 0.7305], ["La", 0.5411, 0.1303, 0.8682], ["O", 0.3749, 0.0104, 0.8205], ["O", 0.7992, 0.6263, 0.8076], ["O", 0.6906, 0.2284, 0.8201], ["Mg", 0.5014, 0.1955, 0.6706], ["O", 0.1805, 0.0806, 0.8668], ["O", 0.9991, 0.4995, 0.9636], ["O", 0.7534, 0.8734, 0.9047], ["Mg", 0.1464, 0.9806, 0.949], ["La", 0.4948, 0.6264, 0.6876], ["O", 0.48, 0.2556, 0.9053], ["O", 0.9907, 0.0051, 0.9647], ["O", 0.0277, 0.8641, 0.9158], ["O", 0.2067, 0.1984, 0.743], ["O", 0.841, 0.8282, 0.7573], ["La", 0.6322, 0.492, 0.92], ["La", 0.6877, 0.5558, 0.7455], ["O", 0.4505, 0.3273, 0.8014], ["Mg", 0.8801, 0.6305, 0.849], ["O", 0.8193, 0.4047, 0.7602], ["La", 0.3579, 0.8605, 0.6871], ["Mg", 0.2851, 0.1693, 0.7808], ["Mg", 0.1683, 0.5033, 0.6657], ["O", 0.3251, 0.664, 0.9633], ["O", 0.1129, 0.4605, 0.9022], ["Mg", 0.9144, 0.4029, 0.8889], ["Mg", 0.8304, 0.8423, 0.9422], ["O", 0.417, 0.6341, 0.8914], ["Mg", 0.6879, 0.4979, 0.6738], ["La", 0.6761, 0.1776, 0.7386], ["O", 0.153, 0.8178, 0.9646], ["Mg", 0.0315, 0.1231, 0.828], ["O", 0.3292, 0.0478, 0.6958], ["La", 0.2173, 0.6558, 0.863], ["La", 0.0344, 0.1723, 0.6878], ["O", 0.6037, 0.96, 0.7736], ["Mg", 0.1734, 0.9995, 0.666], ["Mg", 0.2842, 0.4874, 0.8074], ["O", 0.1611, 0.3339, 0.6462], ["O", 0.8555, 0.5062, 0.9156], ["Mg", 0.848, 0.8249, 0.6697], ["O", 0.4829, 0.6049, 0.8207], ["O", 0.333, 0.1653, 0.6451], ["O", 0.8474, 0.6656, 0.6461], ["O", 0.3168, 0.1477, 0.9635], ["O", 0.1624, 0.8292, 0.6464], ["O", 0.0039, 0.0002, 0.6451], ["Mg", 0.5221, 0.1951, 0.7996], ["O", 0.4955, 0.0031, 0.9624], ["O", 0.0003, 0.1447, 0.901], ["Mg", 0.9661, 0.9531, 0.8836], ["O", 0.5023, 0.0016, 0.6459], ["O", 0.9563, 0.4943, 0.8515], ["O", 0.6632, 0.165, 0.6904], ["O", 0.5808, 0.8726, 0.7057], ["Mg", 0.018, 0.1838, 0.7636], ["Mg", 0.8888, 0.8366, 0.8003], ["O", 0.6521, 0.3249, 0.9627], ["O", 0.9077, 0.1554, 0.8004], ["Mg", 0.0355, 0.8893, 0.7386], ["O", 0.0893, 0.7887, 0.8557], ["O", 0.4326, 0.1192, 0.7603], ["O", 0.6694, 0.837, 0.9642], ["O", 0.1399, 0.7817, 0.7498], ["O", 0.1013, 0.0241, 0.7982], ["O", 0.8632, 0.4935, 0.6962], ["Mg", 0.8161, 0.3313, 0.9427], ["La", 0.6208, 0.7483, 0.8583], ["O", 0.1569, 0.3314, 0.9628], ["Mg", 0.5934, 0.5025, 0.8217], ["Mg", 0.6693, 0.0063, 0.6684], ["Mg", 0.1907, 0.9189, 0.8889], ["O", 0.885, 0.9181, 0.8418], ["O", 0.0187, 0.9413, 0.698], ["Mg", 0.993, 0.169, 0.944], ["Mg", 0.7154, 0.9069, 0.742], ["La", 0.4951, 0.8195, 0.9293], ["O", 0.3651, 0.9076, 0.8942], ["La", 0.3449, 0.8504, 0.7822], ["O", 0.4755, 0.5579, 0.7388], ["O", 0.8425, 0.1681, 0.6475], ["O", 0.5251, 0.5052, 0.6473]]}, "definitions": "The barrier for holes is the channel's valence edge less the insulator's, and that for electrons is the insulator's conduction edge less the channel's. By our own rule, the glass's valence edge passes over one filled level for every 20 anions, which in oxides usually puts it 0.2 to 0.7 eV under the highest, and with nitrogen can put it further. Its conduction edge passes over up to as many empty levels that are spread over fewer than ten atoms.", "run_times": ["r²SCAN and HSE06 on the channel's crystal (8 atoms): 8 s on 16 vCPUs (Intel Xeon).", "melt, quench and vibrations of the glass with PET-MAD, 6 runs (114 atoms): 1,351 to 1,488 s each on 4 vCPUs (Intel Xeon).", "r²SCAN relaxation of the glass in the DFT code, 6 runs (114 atoms): 117 to 315 s each on 16 vCPUs (AMD EPYC, Intel Xeon).", "levels of the glass in the DFT code, once with HSE06 and twice with dielectric-dependent PBE0, 6 runs (114 atoms): 293 to 577 s each on 16 vCPUs (AMD EPYC, Intel Xeon).", "melt and quench of the insulator on the channel with PET-MAD, 10 runs (281 atoms): 624 to 1,552 s each on 16 vCPUs (AMD EPYC, Intel Xeon).", "r²SCAN relaxation of the stack in the DFT code, 10 runs (377 atoms): 259 to 656 s each on 16 vCPUs (Intel Xeon)."]}